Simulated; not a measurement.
{"formula": "InAlO3", "space_group": "P6_3/mmc", "property": "point defect", "of": {"defect": "interstitial Al"}, "method": {"name": "r²SCAN supercell at one k-point, searched from several starting structures in PBEsol, corrected for its size, and set against HSE06's band edges", "program": "VASP 6.6.1, with our DFT code for the band edges and the permittivity, and pydefect 0.10.1 for the correction", "known_error": "This sort of defect wasn't checked systematically, but donors' levels deeper than 0.1 eV were 0.4 eV from measured ones on average, and anion vacancies' 0.6 eV; formation energies were 0.5 eV off for Schottky and Frenkel pairs, nearly all in halides, and a like calculation of neutral oxygen vacancies was 0.8 eV off."}, "notes": ["Charges from +3 to +1 were calculated, in a supercell of 90 atoms whose images lie 9.8 Å apart. There, at one mean-value k-point, away from Γ, VASP relaxed eight defect structures with PBEsol, and then, with r²SCAN, the best at each charge that the defect held. A relaxation stops, often at its first step in the second functional, once it is predicted to gain under 4 meV more in the first or 8 meV in the second, and that gain is counted. One that runs out of steps may have up to 50 meV left. The size correction (after Kumagai and Oba) uses a static permittivity of 8.9 to 11.7 by axis.", "The remaining notes are on the crystal's structure and ground state.", "The gap in r²SCAN is typically 20 to 30% too narrow, by our tests."], "caution": "Some of these results are doubtful; see the notes after them.", "structure": {"cell": {"a": 3.251, "c": 11.871}, "sites": [["In", "2a", 0, 0, 0], ["Al", "2c", "1/3", "2/3", 0.25], ["O", "2b", 0, 0, 0.25], ["O", "4f", "1/3", "2/3", 0.0917]], "relaxed_in": "r²SCAN", "starting_structure": "a calculated one from the Materials Project"}, "values": {"host_band_gap_eV": 4.05, "stable_charges": [3, 2, 1, 0], "further_charges_may_be_stable": true, "transition_levels": [{"charges": "+3/+2", "above_valence_band_eV": 2.67, "below_conduction_band_eV": 1.39}, {"charges": "+2/+1", "above_valence_band_eV": 3.04, "below_conduction_band_eV": 1.01}, {"charges": "+1/0", "above_valence_band_eV": 4.01, "below_conduction_band_eV": 0.04, "kind": "shallow donor"}], "formation_energy_with_fermi_level_at_valence_band_top_eV": {"+3": -2.87, "+2": -0.2, "+1": 2.84, "0": 6.86}, "formation_energy_with_fermi_level_in_mid_gap_eV": 3.21, "growth_for_these_energies": {"favours_the_defect": "most", "chemical_potentials_from_elements_at_0_K_eV": {"Al": -3.67}, "in_equilibrium_with": ["the phases into which the crystal would decompose, in its place", "solid Al₂O₃ from the Materials Project", "solid In₂O₃ from the Materials Project", "solid InO from Alexandria"]}, "opposite_growth": {"chemical_potentials_from_elements_at_0_K_eV": {"Al": -6.62}, "in_equilibrium_with": ["the phases into which the crystal would decompose, in its place", "O₂ gas at 1000 K and 1 bar", "solid Al₂O₃ from the Materials Project"], "adds_to_formation_energy_eV": 2.95}, "unpaired_electrons": {"+3": 0, "+2": 1, "+1": 0}, "capture_of_a_carrier": {"charge_before": 2, "captures": "hole", "zero_phonon_line_eV": 2.67, "relaxation_energy_eV": 1.25, "mean_phonon_energy_meV": null, "huang_rhys_factor": null, "classical_barrier_to_nonradiative_capture_eV": null, "emission_peak_if_radiative_eV": 1.41, "emission_width_at_300_K_eV": 0.74}}, "ground_state": {"method": "r²SCAN", "program": "our DFT code", "energy_above_hull_meV_per_atom": 32, "magnetic_order": "none"}, "notes_on_the_results": {"notes": ["Aligned by the mean electrostatic potential, HSE06's valence-band top lies 0.84 eV below r²SCAN's, and its conduction-band bottom 0.17 eV above r²SCAN's, whose gap is 3.05 eV with the supercell's settings. Unless it is said below, a deep level stays put while those edges move, so its depth changes by that edge's shift.", "The level (+1/0) is shallow: no supercell had that charge, and a hydrogen-like model with a calculated band mass of 0.3 free-electron masses binds it by roughly 0.042 eV.", "At a charge of +3, it has 6 O at 1.81 to 2.08 Å. At a charge of +2, with one unpaired electron and 36% of the atoms' spin on one In, it has 4 O at 1.74 to 1.78 Å, and one In atom has moved 1.0 Å away from it. At a charge of +1, it has 4 O at 1.78 to 1.83 Å, and one In atom has moved 1.0 Å away from it.", "These energies put the crystal 32 meV per atom above its competing phases of other formulas, so it is taken as level with them, which narrows the chemical potentials' range or fixes them. From its element at 0 K, whatever else that would form, it costs 3.67 eV less.", "At a charge of +2 the defect can capture a hole from the valence-band top, which frees 2.67 eV. The atoms then rearrange, by 14.8 amu^½ Å in mass-weighted distance, and give 1.25 eV to phonons, so the emission peaks at 1.41 eV. Of that relaxation, 0.44 eV is the correction for the cell's size, mostly for the ions' polarisation beyond it. The motion and its forces are only those within the cell. An atom moves by 1.5 Å or more, so that distance is too long if a like site lies nearer. By the forces that set off that motion, the phonons' mean energy is 67 meV, and so the Huang–Rhys factor is 19. That makes the band 0.68 eV wide at half its height in the cold, and 0.74 eV at 300 K. The two states' parabolas cross 0.40 eV up, which is the classical barrier to capture without light. Any error in HSE06's gap passes into these energies. One pair of parabolas doesn't describe so long a move, so the phonons' energy, the Huang–Rhys factor and the barrier can't be trusted. The hole is taken from its band's edge, though by this method it first traps itself in this crystal, by 0.68 eV, which would lower the zero-phonon line by as much. In our tests in GaN, this method's emission peaks were 0.15 to 0.9 eV too low.", "No run was made at a charge of 0, so a deeper state there isn't ruled out. No run was made at a negative charge, since the search stops where PBEsol shows no level of the defect's own for more electrons, so such a state isn't ruled out. No search was made for a distortion that traps its electron on the host's atoms, and one so light is taken to stay free.", "O₂ is taken as no richer than at 1000 K and 1 bar, and all else is at 0 K. With the Fermi level less than 0.96 eV above the valence-band top its energy is below zero, so it would form until it had pushed the Fermi level back.", "The size correction reaches 2.1 eV, so the energy at a charge of +3 is less sure. Each charge's spin was chosen at a k-point that splits degenerate levels, and in PBEsol unless another came close there, so a higher one may be the true one. Only its likeliest places were calculated, so a lower one may have been missed. Only the nearest neighbours are listed, so longer bonds may be left out. HSE06 often makes so wide a gap too narrow, by a few tenths of an eV or, in the widest, by over 2 eV, so levels may lie further from one edge or both than is given, and one just inside the true gap may be missed. The edges' error also passes into the formation energies of charged states, and of those with a shallow or localised carrier.", "The remaining notes are on the crystal's structure and ground state.", "An estimate puts this formula's other structure higher. It rests on a stored DFT result in our DFT code's r²SCAN+rVV10, shifted by a fit to the scale of our DFT code's r²SCAN. Only the shift depends on a structure that a learned potential relaxed."]}, "run_times": {"this_property": ["Our DFT code, r²SCAN single point (10 atoms, 98 k-points): 3 s on 4 vCPUs (AMD EPYC 9R45).", "Our DFT code, HSE06 single point with band energies (10 atoms, 72 k-points, bands at 1 k-point): 7 s on 16 vCPUs (AMD EPYC).", "Our DFT code, r²SCAN single point with band energies (10 atoms, 243 k-points, bands at 4 k-points): 6 s on 4 vCPUs (AMD EPYC 7R13).", "Our DFT code, r²SCAN DFPT Γ-point phonons, permittivity and Born charges with their ground state (10 atoms, 98 k-points, further k-points of its own for the field's response): 20 s on 4 vCPUs (AMD EPYC 9R45).", "pydefect, finite-size charge corrections, 13 runs: 2 to 3 s each on 4 vCPUs, summing to 30 s.", "Its runs, timed or not, include those on the perfect crystal, and any on an element, but not those behind its hull of competing phases."]}}